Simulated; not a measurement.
{"formula": "Cu3FeCr8Se16", "space_group": "P-4m2", "property": "band gap", "method": {"name": "HSE06, without phonons or spin–orbit coupling", "program": "dft", "known_error": "In our tests HSE06 left no gap in two magnets that are measured to have one of about 1 eV or more."}, "notes": ["The calculation keeps the crystal's symmetry, so it could miss a gap that needs orbitals or charges to order, or atoms to pair.", "The remaining notes are on the crystal's structure and ground state.", "Without a U, r²SCAN can turn an insulating sulfide or selenide with moments into a metal, as r²SCAN did GaV₄S₈ in our tests, though most such metals had no gap in HSE06 either.", "r²SCAN can give a metal moments that are too large, or that the real one lacks, and can choose the wrong order."], "caution": "The crystal's structure or ground state is in some doubt; see the notes after the results.", "values": {"band_gap_eV": 0.0}, "structure": {"cell": {"a": 7.36, "c": 10.411}, "sites": [["Cu", "1a", 0, 0, 0], ["Cu", "2g", 0, 0.5, 0.2494], ["Fe", "1c", 0.5, 0.5, 0.5], ["Cr", "4j", 0.246, 0, 0.3746], ["Cr", "4k", 0.2499, 0.5, 0.8777], ["Se", "4j", 0.2342, 0, 0.6181], ["Se", "4j", 0.2644, 0, 0.1319], ["Se", "4k", 0.2351, 0.5, 0.6328], ["Se", "4k", 0.2641, 0.5, 0.117]], "relaxed_in": "r²SCAN", "starting_structure": "a guess, made by putting other elements into another crystal's structure, and relaxing or resizing it with learned potentials"}, "ground_state": {"method": "r²SCAN", "program": "dft", "energy_above_hull_meV_per_atom": 1, "band_gap_eV": 0.0, "magnetic_order": "ferrimagnetic"}, "notes_on_the_results": {"notes": ["It isn't counted as a half-metal in HSE06: the minority spin has a gap of 1.54 eV, but the Fermi level lies at or beyond its lower edge.", "The remaining notes are on the crystal's structure and ground state.", "The Fe ions lie on a symmetry axis and, by a rough count from the net moment, may have their d level partly filled, and no run started from a Jahn–Teller distortion that alternates from ion to ion. So r²SCAN could have missed a gap that needs such a distortion, or an order of the orbitals or charges."]}, "run_times": {"this_property": ["HSE06 single point with band energies, 2 runs (28 atoms, 18 k-points, bands at 9 k-points, spin-polarised): 4.7 to 5.2 min each on 32 vCPUs (Intel Xeon).", "PBEsol+U single point, 6 runs (28 atoms, 4 k-points, spin-polarised): 15 to 30 s each on 4 vCPUs (Intel Xeon), summing to 2.3 min.", "PBEsol+U search for the lowest filling of the orbitals (28 atoms, 4 k-points, spin-polarised, light settings): 4.7 min on 4 vCPUs (Intel Xeon).", "Together these used 5.8 vCPU-hours."]}}